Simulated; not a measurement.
{"formula": "Ni5SnP", "space_group": "P4/mmm", "property": "Bader charges", "method": {"name": "r²SCAN, with Bader's analysis of the density", "program": "our DFT code", "known_error": "In our tests on over 100 crystals, our DFT code's and VASP's mean charges of an element differed by 0.01 e in the median, and by about 0.3 e at most, in perchlorates, where our DFT code's match a calculation with all the electrons."}, "notes": ["Sites are numbered by element in the order of the structure's list, and are given only where an element's atoms differ by 0.05 e or more.", "A Bader charge is not an oxidation state: in a salt it's usually smaller, and in an alloy it also counts how the atoms share the space.", "Our own script averages the atoms' charges, and gives any maximum of the density on a bond between two like atoms of a non-metal or metalloid to those atoms.", "Electrons between the atoms, as in an electride, count as an atom's unless the density has a maximum there.", "The values leave out spin–orbit coupling."], "values": {"mean_charges_e": {"Ni": -0.03, "Sn": 0.52, "P": -0.37}, "charges_of_unlike_sites_e": {"Ni1": -0.18, "Ni2": 0.01}, "mean_basin_volumes_Å3": {"Ni": 11.4, "Sn": 15.1, "P": 12.8}}, "structure": {"cell": {"a": 3.666, "c": 6.32}, "sites": [["Ni", "1a", 0, 0, 0], ["Ni", "4i", 0, 0.5, 0.2988], ["Sn", "1c", 0.5, 0.5, 0], ["P", "1b", 0, 0, 0.5]], "relaxed_in": "r²SCAN", "starting_structure": "a calculated one, made by putting other elements into a structure from the Materials Project or the Crystallography Open Database and relaxing it with the learned potential PET-OMat"}, "ground_state": {"method": "r²SCAN", "program": "our DFT code", "energy_above_hull_meV_per_atom": 0, "magnetic_order": "none"}, "run_times": {"this_property": ["Our DFT code, r²SCAN single point with Bader charges (7 atoms, 980 k-points): 28 s on 4 vCPUs (AMD EPYC)."]}}